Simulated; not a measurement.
{"formula": "Ti5AuIn4", "space_group": "P4/mmm", "property": "magnetic moments under pressure", "method": {"name": "r²SCAN, from cells of slightly less and more volume with the shape and atoms relaxed, at 0 K", "program": "dft", "known_error": "In our tests of r²SCAN on three strongly magnetic metals, the net moment's fall with pressure was within 12% of the measured one in two of them, but three times too small in YFe₂, and in 29 crystals whose d ln m/d ln V was 1 or more, another meta-GGA found no magnetic order in half, and typically differed by a factor of two in the rest."}, "notes": ["The values leave out spin–orbit coupling.", "The remaining notes are on the crystal's structure and ground state.", "r²SCAN can give a metal moments that are too large, or that the real one lacks, and can choose the wrong order."], "caution": "Some of these results are doubtful; see the notes after them.", "values": {"log_moment_slope_with_log_volume": null, "hydrostatic_bulk_modulus_GPa": 105}, "structure": {"cell": {"a": 2.975, "c": 21.036}, "sites": [["Ti", "1a", 0, 0, 0], ["Ti", "2g", 0, 0, 0.2034], ["Ti", "2g", 0, 0, 0.4091], ["Au", "1d", 0.5, 0.5, 0.5], ["In", "2h", 0.5, 0.5, 0.1018], ["In", "2h", 0.5, 0.5, 0.3054]], "relaxed_in": "r²SCAN", "starting_structure": "a calculated one from the Alexandria database"}, "ground_state": {"method": "r²SCAN", "program": "dft", "energy_above_hull_meV_per_atom": 18, "magnetic_order": "antiferromagnetic", "kind_of_order_is_decided_in_this_method": false}, "notes_on_the_results": {"notes": ["With 2% less and more volume (steps of 0.02 in ln V), and the shape and atoms relaxed, in the same magnetic order, the pressure changes by +2.18 and −2.04 GPa, which is a bulk modulus of 105 GPa. Each 1% of volume changes a by 0.33% and c by 0.34%.", "The integral of the spin density's size, which is 0.38 μB per atom, changes by −13.78% when squeezed and by +7.55% when stretched. Those make no single slope, as where the spin state changes. The squeezed side alone gives a d ln m/d ln V of 6.89 and the stretched side 3.78, and neither counts as a result.", "The remaining notes are on the crystal's structure and ground state.", "The magnetic order is undecided, since the lowest states are too close to rank with confidence."]}, "run_times": {"this_property": ["r²SCAN relaxation in a fixed cell, 5 runs (20 atoms, 288 k-points, spin-polarised): from 55 s (1 step) to 1.8 min (3 steps) on 16 vCPUs (AMD EPYC), summing to 6.7 min."]}}